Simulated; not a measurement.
{"fragment": "P2", "formula": "P2", "face": "γ-TiAl(110)", "about": "Part of a survey of atoms and small clusters of C, B, Si and P, some with N or O, which a precursor or co-reactant might leave in the thermal atomic layer deposition of TiAl on itself. The slab was cut from the crystal at rev-vdW-DF2's lattice (a = 2.808, c = 4.064 Å), and is 8.4 Å thick, with its lowest 57% of atoms held and Al outermost. Its indices are those of the usual four-atom cell, whose a is √2 times that one. In rev-vdW-DF2 it had the lowest surface energy, by only 1 to 3%, of 8 endings of 5 low-index faces that aren't polar, each in its smallest cell, at chemical potentials midway between those of the film's equilibria with its two neighbouring solids. In rev-vdW-DF2's tests of this slab with Cl, CO and an adatom, a finer k-mesh than the energies' moved an energy of adsorption by up to 0.02 eV (1.3%), a wider cell (where the site was the same) by 0.02 eV (1.4%), and more held layers by 0.09 eV (6.0%), where the percentages are of those energies' mean size. The film is taken to be this form of the crystal, though it may grow in another, or be amorphous. The clean slab has no moment in rev-vdW-DF2, but r²SCAN+rVV10 has a magnetic state that is 5 meV an atom lower, which isn't used.", "method": "Plane-wave PAW DFT. rev-vdW-DF2 made the structures and vibrations, from starts that learned potentials proposed, and r²SCAN+rVV10, optB88-vdW and RPBE are single points on those structures. optB88-vdW is close kin to rev-vdW-DF2, so their agreement shows little, and RPBE has no dispersion, so it binds large fragments too weakly. A star marks what is adsorbed. Each fragment is alone in its cell on a clean face, where a film that grows is crowded and rough. Energies are electronic, with no zero-point energy unless they say so. The slab is Al48Ti36, with its lowest 48 atoms held, in a cell of 1.37 nm² by 22.5 Å, with a dipole correction. Its k-mesh is 2×2 shifted for structures and 3×3 for energies, which are extrapolated from a Gaussian smearing of 0.2 eV. Each energy had a search for lower electronic states. rev-vdW-DF2's also tested for a magnet, and the other methods have spin only where it found one. Free molecules and solids were relaxed in rev-vdW-DF2 too, in cells and meshes of their own, and each method has one cutoff for them and the slab. Atoms count as bonded within 1.22 times the sum of their covalent radii plus 0.1 Å, and hollows of different stacking aren't told apart. Wavenumbers are with the slab held still, so by the reduced mass the stretch of a bond to one of its atoms is too low, by up to about half where that atom is much the lighter.", "search": "The learned potential PET-MAD relaxed 40 starts, which were made by docking it at random sites. It then tried 16 changes to the lowest. Another learned potential relaxed 48 more starts. DFT relaxed 2 of the proposed structures.", "known_errors": ["Against 9 binding energies of H, O and small molecules on Ru, Rh and Ir, derived from measurements, the mean absolute error was 0.33 eV (29% of the mean size) in rev-vdW-DF2, 0.49 (43%) in r²SCAN+rVV10, 0.33 (29%) in optB88-vdW and 0.29 (25%) in RPBE. In rev-vdW-DF2, all of them were too strong. RPBE's error is mostly that of NH₃ and two alkanes, which it binds too weakly or not at all. In rev-vdW-DF2, 7 differences between them of over 0.2 eV (0.61 on average) were 25% off, and 100% had the right sign. So rev-vdW-DF2 missed our pass mark (0.2 eV and 25%, with differences under 50% off and 85% right in sign). Trends between faces are barely tested. No measured case had a halogen, a precursor or a large ligand, or was on Mo or a compound.", "No measured case had B, Si, P, a bare cluster or a C–C scission, and the error in an energy of formation grows with each atom.", "A random 75 early fragments were searched again, about three times as hard and from another seed. In rev-vdW-DF2 that found a state over 0.1 eV lower (3% of a mean formation energy) in 6 of them, by at most 0.8 eV. The larger ones among them had had about 50 to 65 starts on PET-MAD, where later ones have 112."], "first_starts_that_became_something_else_on_PET-MAD": {"2 P*": 2}, "formation_energy_eV": {"reaction": "2 PH3(g) → P2* + 3 H2(g)", "rev-vdW-DF2": -3.16, "r²SCAN+rVV10": -3.17, "optB88-vdW": -3.1, "RPBE": -2.41, "range": "0.76 eV, 26% of their mean size (0.07 eV without RPBE)", "signs": "agree"}, "formation_energy_per_atom_eV": {"rev-vdW-DF2": -1.58, "r²SCAN+rVV10": -1.59, "optB88-vdW": -1.55, "RPBE": -1.21}, "in_rev-vdW-DF2": {"bonded": "P to 2 Al and 2 Ti (×2)", "bonds_to_the_slab_Å": {"P1–Al(s)": [2.41, 2.41], "P1–Ti(s)": [2.62, 2.78], "P2–Al(s)": [2.41, 2.41], "P2–Ti(s)": [2.62, 2.78]}, "own_bonds_Å": {"P1–P2": 2.3}, "bader_charge_e": -2.69, "bader_charges_e": {"P1": -1.34, "P2": -1.34}, "work_function_eV": {"clean": 4.29, "with_it": 4.4}, "d_band_centre_of_the_bonded_atoms_when_clean_eV": 1.13, "largest_move_of_a_slab_atom_Å": 0.24, "wavenumbers_cm-1": "118 214 230 277 281 305", "poses_and_their_eV_above_it_on_the_structures_mesh": [["P to 2 Al and 2 Ti (×2)", 0.0], ["P to 2 Al and 1 Ti; P to 2 Al and 2 Ti", 1.1]], "structure_Å": "P1 0.00 0.00 0.96; P2 0.00 -2.30 0.96; Ti(s) 0.00 -1.15 -1.40; Ti(s) 0.00 1.60 -1.31; Al(s) -2.24 0.29 0.12; Al(s) 2.24 0.28 0.12; Ti(s) 0.00 -3.90 -1.31; Al(s) -2.24 -2.59 0.12; Al(s) 2.24 -2.59 0.12"}, "run_times": ["a search for a fragment's poses with the learned potential PET-MAD (86 atoms): 305 s on 16 vCPUs (Intel Xeon).", "relaxations with a learned potential, and not DFT (86 atoms): 6 s on one shared H100.", "rev-vdW-DF2 relaxation of a slab, 3 runs (84 to 86 atoms): 24 to 72 s each on 16 vCPUs (AMD EPYC, Intel Xeon).", "rev-vdW-DF2 single point on a slab, with a search for lower electronic states, 3 runs (84 to 86 atoms): 16 to 269 s each on 16 vCPUs (AMD EPYC).", "r²SCAN+rVV10 single point on a slab, with a search for lower electronic states, 2 runs (84 to 86 atoms): 80 to 173 s each on 16 vCPUs (AMD EPYC, Intel Xeon).", "optB88-vdW single point on a slab, with a search for lower electronic states, 2 runs (84 to 86 atoms): 35 to 95 s each on 16 vCPUs (AMD EPYC, Intel Xeon).", "RPBE single point on a slab, with a search for lower electronic states, 2 runs (84 to 86 atoms): 23 to 39 s each on 16 vCPUs (AMD EPYC).", "rev-vdW-DF2 force constants of an adsorbate by finite differences in the DFT code (86 atoms): 126 s on 16 vCPUs (AMD EPYC)."]}